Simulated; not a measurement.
{"formula": "Y2Ir3Si", "space_group": "R-3m", "property": "orbital make-up of the electronic states", "method": {"name": "r²SCAN, with Löwdin's projections of the states", "program": "our DFT code", "known_error": "In our tests on 61 crystals, our DFT code and VASP agreed within 0.05 eV on a centre and 1 point on a share nine times in ten, but another choice of orbitals often changes a share by 10 to 60% of itself, and typically moves a centre by 0.1 eV, or by 0.3 for an early metal's d and 0.7 for a metal's p."}, "notes": ["Our DFT code projects the states on free atoms' orbitals, made orthogonal by Löwdin's method, and our own script averages over energy, so counts and shares are approximate.", "A shell's centre is the mean energy of the middle 80% of its filled states, over all its element's atoms, and its marks are the means around their 10% and 90% points. Its count includes its share of the bonds, so a formally empty shell has one too.", "Energies are from the Fermi level, and states are counted down to −12 eV, or −17 for Y 4d and Si 3p. A shell may have gaps between its marks, so its centre is a mean and needn't be a level. Weight in a distant band can pull a mark far out, and the centre too.", "Densities of states are of both spins, and are converged to about 5%, except beside narrow peaks and in dips. Those at the Fermi level are averaged over about 0.1 eV, so beside a steep edge they take in its tail.", "The rest of the states lies in shells that aren't named, such as most elements' outer s, or in no orbital, as between the atoms. Most metals' empty p shells aren't projected on, so their neighbours' counts and shares take in part of that weight.", "The d shell of Y is wide enough to take in part of the neighbours' states, so its weight in the filled states and at the Fermi level can be too high.", "These states are calculated without spin–orbit coupling, which would split Ir 5d."], "caution": "The crystal's structure or ground state is in some doubt; see the notes after the results.", "structure": {"cell": {"a": 5.536, "c": 11.758}, "sites": [["Y", "6c", 0, 0, 0.374], ["Ir", "9d", 0.5, 0, 0.5], ["Si", "3a", 0, 0, 0]], "relaxed_in": "r²SCAN", "starting_structure": "a calculated one, made by putting other elements into a structure from the Materials Project or the Crystallography Open Database and relaxing it with the learned potential PET-OMat"}, "values": {"filled_shells": {"Y 4d": {"electrons_per_atom": 2.1, "centre_eV": -2.94, "lower_mark_eV": -6.0, "upper_mark_eV": -0.5}, "Ir 5d": {"electrons_per_atom": 8.0, "centre_eV": -2.95, "lower_mark_eV": -5.1, "upper_mark_eV": -0.9}, "Si 3p": {"electrons_per_atom": 2.8, "centre_eV": -4.42, "lower_mark_eV": -6.7, "upper_mark_eV": -1.4}}, "states_at_the_fermi_level_per_eV_per_atom": 0.56, "mean_states_per_eV_per_atom_in_ranges_from_the_fermi_level": {"−1.5 to 0 eV": 0.78, "−0.3 to 0 eV": 0.53, "0 to 0.3 eV": 0.47, "0 to 1.5 eV": 0.44}, "shares_at_the_fermi_level_percent": {"Ir 5d": 45, "Y 4d": 27, "Si 3p": 10, "the rest": 18}, "states_at_the_fermi_level_per_eV_per_atom_of_its_element": {"Y 4d": 0.46, "Ir 5d": 0.51, "Si 3p": 0.34}}, "ground_state": {"method": "r²SCAN", "program": "our DFT code", "energy_above_hull_meV_per_atom": 22, "magnetic_order": "none"}, "notes_on_the_results": {"notes": ["Within 1.5 eV of the Fermi level the density of states, per eV and atom and averaged over about 0.1 eV, is highest (1.14) at −1.10 eV. Within 1.5 eV of the Fermi level it is lowest (0.36) at +1.15 eV.", "The remaining notes are on the crystal's structure and ground state.", "Learned potentials relaxed some other structures of this formula and put them higher, and DFT didn't calculate them, so one may still be lower."]}, "run_times": {"this_property": ["Our DFT code, r²SCAN single point with density of states (6 atoms, 8×8×8 k-mesh, 15×15×15 k-mesh for the density of states): 10 s on 16 vCPUs (AMD EPYC)."]}}